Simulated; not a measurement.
{"material": "amorphous SiO₂/largely crystalline HfO₂ with an oxide layer of 75% Nb and 25% Ac", "family": "dipole layers between amorphous silica and largely crystalline hafnia", "design": {"dopant": "Ac", "codopant": "Nb", "share": 75}, "added_cations_1e14_per_cm2": {"Ac": 1.81, "Nb": 5.44}, "method": "Learned potentials made this structure. NEP89 quenched the two films, and PET-MAD relaxed them, and then, with every mass set to 25 u, melted the middle of the stack at 5000 K, held it at 3200 K for 4.5 ps, cooled it to 1400 K in 9 ps and then to 100 K, and relaxed it. r²SCAN at 500 eV (PAW, Γ point, dipole correction) then relaxed it for up to 12 steps, towards 0.12 eV/Å. Atoms tagged 0 stayed where the potentials put them, and those tagged 2 moved as one body. The undoped stacks' and crystalline oxides' values were calculated beforehand in the DFT code, with the same PAW files. A threshold shift is the vacuum step of a blank, which is the same stack with a layer of HfO₂, less this stack's.", "check_against_measurements": "This method missed its check: for six elements, differences between mean shifts were 0.32 V off, where 0.25 was allowed and predicting no change gives 0.44. That supports a large change's direction, and not its size. The other quantities are unchecked. No measured shift was compared for Ac. No measured shift was compared for Nb.", "limits": "There is no silicon channel, gate metal or fixed charge, and the layer was put at the interface by hand. The potentials have no explicit long-range electrostatics. PET-MAD's energies favour large dipoles more than r²SCAN's do, so it probably exaggerates differences between layers. The slab's free faces can set its gap. The melt's height is fixed by an assumed volume for each oxide, which the added thickness mostly repeats.", "note": "This is one small glass. Its step scatters from glass to glass by 0.6 to 1.2 V, depending on the layer, so only the mean of many is a prediction. A state's shares are as the DFT code divides it among the atoms, and another division would give other shares.", "zero_of_the_shifts": "The blank only adds HfO₂ to HfO₂, which should shift nothing, yet its vacuum step lies 0.26 ± 0.05 V from that of the stack with no layer, for an unknown cause. So the zero of these shifts is unsure by about that much, and those from the blank were mostly more negative than the measured ones. This layer's mean shift is negative from the blank and positive from the stack with no layer, so the calculation doesn't show which way it moves a threshold.", "threshold_shift_of_all_cells_V": {"mean": -0.181, "standard_error": 0.074, "cells": 128, "mean_from_the_stack_with_no_layer": 0.084}, "r2SCAN": {"vacuum_step_hafnia_less_silica_eV": -1.613, "slab_gap_eV": 3.556, "highest_filled_state_shares": {"Si": 0.0, "O": 0.95, "Hf": 0.03, "Nb": 0.01, "Ac": 0.0}, "lowest_empty_state_shares": {"Si": 0.0, "O": 0.31, "Hf": 0.06, "Nb": 0.63, "Ac": 0.0}, "threshold_shift_V": -0.409, "largest_force_left_eV_per_angstrom": 0.108, "dopants": {"Ac": {"effective_coordination_number": 6.51, "oxygen_bond_angstrom": 2.581, "share_of_its_oxygens_on_Si": 0.27, "share_of_its_oxygens_on_Hf": 0.47}, "Nb": {"effective_coordination_number": 4.8, "oxygen_bond_angstrom": 1.933, "share_of_its_oxygens_on_Si": 0.1, "share_of_its_oxygens_on_Hf": 0.74}}, "Si_O_Si_bridges": 46, "oxygens_on_one_Si": 4, "O_O_bonds": 0}, "structure_from_the_learned_potentials": {"cell_angstrom": [10.5, 10.5, 30.0], "elements": "Si O Si O Si O Si Si O O O Si O Si O O O Si O O O O Si O Si O O O O Si O O O O O O Si Si Si Si Si O O O O O Si O O O O O O O O O Si O O O Si Si O O O Si O Si O O Si Si O O Hf Hf O O Hf O Hf O O O O Hf Hf O Hf O Hf O O Hf O O O O O Hf O Hf O O O O Hf O O O O Hf O O Hf O O Hf Hf O O Hf O Hf Hf O Hf O O O Hf O O O Hf O O O O O O Hf Hf O O O Nb O Nb O O O O Nb O O O O Nb O Ac Nb Nb O O O O O Ac O", "tags": "01010000111111011111110110011001001011101000011110000010000101001101001012122112212112211222111221112121111122121111221112221212122122122212122211111111111111111111111111", "positions_angstrom": [[3.743, 9.258, 7.339], [4.684, 4.038, 11.049], [0.996, 9.025, 6.497], [4.076, 1.45, 10.846], [5.669, 6.847, 7.505], [3.729, 0.395, 7.552], [1.188, 6.043, 6.178], [9.689, 3.949, 5.946], [8.554, 8.934, 12.655], [1.801, 8.356, 12.48], [8.61, 4.353, 12.171], [8.724, 1.248, 9.397], [1.204, 7.478, 10.119], [1.399, 4.182, 11.048], [6.398, 7.084, 8.93], [9.069, 10.068, 19.365], [4.463, 2.525, 13.166], [5.481, 3.52, 12.369], [0.208, 4.641, 10.024], [8.829, 0.142, 10.603], [6.219, 4.596, 13.342], [0.956, 3.213, 12.233], [3.985, 4.706, 6.299], [8.877, 2.654, 10.173], [7.836, 4.895, 13.506], [5.349, 4.508, 5.373], [6.988, 3.467, 7.207], [6.708, 2.676, 11.668], [2.682, 0.402, 12.798], [10.188, 5.199, 8.612], [9.614, 4.097, 7.574], [0.15, 0.038, 12.559], [8.946, 6.193, 8.896], [3.477, 3.138, 6.538], [1.925, 5.611, 11.746], [4.702, 2.614, 8.619], [4.119, 1.088, 12.427], [8.638, 7.36, 12.372], [3.992, 2.902, 10.076], [4.295, 1.884, 7.235], [7.855, 3.589, 10.956], [2.595, 9.152, 6.189], [4.532, 5.652, 7.549], [8.241, 4.316, 5.241], [0.747, 9.041, 8.108], [2.472, 3.462, 10.017], [1.185, 7.046, 11.678], [7.77, 7.102, 11.054], [10.172, 6.899, 12.217], [8.18, 1.117, 6.203], [0.695, 7.567, 5.83], [9.844, 1.242, 8.212], [0.072, 10.287, 6.009], [0.232, 5.026, 5.36], [1.69, 10.006, 10.446], [2.716, 5.594, 5.774], [6.854, 4.629, 6.056], [5.634, 1.477, 6.422], [7.288, 1.22, 8.614], [8.308, 0.902, 13.278], [9.772, 1.103, 6.561], [9.023, 10.405, 12.216], [5.046, 8.304, 7.002], [3.22, 8.6, 8.732], [7.171, 4.724, 10.028], [7.561, 6.27, 9.703], [6.85, 6.189, 6.565], [1.729, 8.79, 9.354], [0.929, 5.877, 7.789], [10.278, 2.436, 5.762], [1.605, 9.931, 12.067], [7.044, 1.832, 7.117], [3.084, 5.378, 17.154], [3.016, 3.071, 22.746], [5.47, 2.293, 17.002], [1.767, 6.563, 24.333], [5.87, 4.817, 24.756], [9.346, 8.309, 21.168], [0.55, 10.182, 20.407], [0.62, 4.814, 24.759], [1.767, 3.065, 24.333], [10.086, 1.352, 21.181], [8.265, 3.064, 22.747], [5.433, 6.251, 18.572], [8.735, 6.258, 16.352], [9.679, 8.313, 23.228], [7.017, 3.065, 24.333], [9.137, 2.374, 16.483], [10.111, 3.154, 20.051], [0.623, 8.314, 24.753], [4.429, 8.317, 23.228], [5.544, 10.067, 22.943], [4.19, 8.864, 18.549], [5.692, 9.691, 17.274], [5.229, 3.122, 19.016], [0.622, 1.315, 24.756], [8.264, 6.568, 22.746], [7.038, 4.352, 17.101], [0.077, 1.627, 18.662], [5.204, 6.521, 20.481], [3.063, 4.818, 24.705], [3.184, 3.071, 20.389], [0.293, 6.562, 22.943], [2.423, 2.969, 18.439], [1.542, 8.538, 21.003], [8.162, 6.392, 18.807], [4.127, 10.172, 20.201], [0.026, 6.66, 19.713], [0.295, 3.065, 22.942], [3.014, 10.064, 22.745], [9.591, 10.192, 16.629], [9.68, 4.813, 23.23], [4.366, 4.65, 21.1], [5.068, 7.675, 16.467], [6.807, 6.671, 17.206], [3.132, 6.595, 19.581], [8.314, 1.319, 24.704], [1.766, 10.064, 24.33], [7.676, 9.576, 20.727], [8.095, 2.625, 19.8], [4.589, 1.601, 21.114], [9.68, 1.316, 23.229], [5.872, 1.315, 24.758], [7.016, 6.566, 24.332], [6.419, 3.228, 20.577], [3.064, 8.315, 24.703], [1.63, 6.589, 20.837], [3.064, 1.317, 24.698], [6.082, 10.294, 19.868], [8.311, 4.816, 24.701], [4.429, 4.816, 23.229], [2.272, 0.915, 20.197], [8.315, 8.316, 24.705], [8.264, 10.067, 22.747], [2.043, 0.938, 17.948], [5.543, 3.066, 22.944], [3.014, 6.566, 22.746], [5.872, 8.318, 24.756], [4.994, 0.528, 15.87], [0.291, 10.064, 22.943], [4.451, 8.351, 21.156], [4.432, 1.315, 23.227], [7.018, 10.066, 24.334], [5.543, 6.567, 22.942], [6.986, 0.884, 17.649], [9.456, 4.822, 21.149], [8.841, 4.354, 16.715], [1.482, 4.146, 20.61], [3.533, 7.18, 17.648], [6.97, 9.628, 15.379], [4.106, 0.788, 18.18], [7.283, 8.496, 17.728], [1.993, 7.773, 16.952], [8.597, 6.46, 20.558], [6.948, 7.728, 20.69], [8.66, 4.145, 14.663], [6.859, 5.172, 20.766], [1.682, 1.756, 16.187], [2.343, 3.724, 16.634], [0.838, 4.232, 15.653], [0.025, 2.397, 14.193], [8.934, 0.93, 17.712], [6.513, 0.577, 14.437], [6.671, 2.218, 15.281], [5.322, 0.138, 12.951], [1.166, 9.728, 18.538], [7.978, 6.509, 13.587], [4.008, 3.208, 15.988], [10.113, 7.95, 17.605], [9.876, 4.235, 18.267]]}, "structure_after_r2SCAN": {"cell_angstrom": [10.5, 10.5, 30.0], "elements": "Si O Si O Si O Si Si O O O Si O Si O O O Si O O O O Si O Si O O O O Si O O O O O O Si Si Si Si Si O O O O O Si O O O O O O O O O Si O O O Si Si O O O Si O Si O O Si Si O O Hf Hf O O Hf O Hf O O O O Hf Hf O Hf O Hf O O Hf O O O O O Hf O Hf O O O O Hf O O O O Hf O O Hf O O Hf Hf O O Hf O Hf Hf O Hf O O O Hf O O O Hf O O O O O O Hf Hf O O O Nb O Nb O O O O Nb O O O O Nb O Ac Nb Nb O O O O O Ac O", "tags": "01010000111111011111110110011001001011101000011110000010000101001101001012122112212112211222111221112121111122121111221112221212122122122212122211111111111111111111111111", "positions_angstrom": [[3.743, 9.258, 7.339], [4.67, 4.014, 11.085], [0.996, 9.025, 6.497], [4.038, 1.453, 10.827], [5.669, 6.847, 7.505], [3.729, 0.395, 7.552], [1.188, 6.043, 6.178], [9.689, 3.949, 5.946], [8.567, 8.917, 12.61], [1.839, 8.294, 12.471], [8.608, 4.38, 12.088], [8.727, 1.237, 9.387], [1.211, 7.45, 10.106], [1.418, 4.157, 11.002], [6.398, 7.084, 8.93], [9.311, 10.106, 19.178], [4.523, 2.451, 13.171], [5.505, 3.487, 12.376], [0.204, 4.628, 10.013], [8.884, 0.104, 10.556], [6.27, 4.553, 13.337], [1.03, 3.125, 12.144], [3.985, 4.706, 6.299], [8.877, 2.642, 10.154], [7.891, 4.868, 13.466], [5.349, 4.508, 5.373], [6.988, 3.467, 7.207], [6.716, 2.658, 11.637], [2.739, 0.327, 12.8], [10.188, 5.199, 8.612], [9.614, 4.097, 7.574], [0.201, -0.04, 12.538], [8.946, 6.193, 8.896], [3.477, 3.138, 6.538], [1.926, 5.571, 11.733], [4.702, 2.614, 8.619], [4.156, 1.038, 12.388], [8.638, 7.336, 12.355], [3.989, 2.908, 10.069], [4.295, 1.884, 7.235], [7.844, 3.584, 10.908], [2.595, 9.152, 6.189], [4.532, 5.652, 7.549], [8.241, 4.316, 5.241], [0.747, 9.041, 8.108], [2.493, 3.501, 9.932], [1.193, 7.003, 11.663], [7.746, 7.056, 11.06], [10.174, 6.883, 12.187], [8.18, 1.117, 6.203], [0.695, 7.567, 5.83], [9.844, 1.242, 8.212], [0.072, 10.287, 6.009], [0.232, 5.026, 5.36], [1.724, 9.972, 10.445], [2.716, 5.594, 5.774], [6.854, 4.629, 6.056], [5.634, 1.477, 6.422], [7.288, 1.22, 8.614], [8.399, 0.924, 13.177], [9.772, 1.103, 6.561], [9.083, 10.369, 12.165], [5.046, 8.304, 7.002], [3.22, 8.6, 8.732], [7.143, 4.699, 9.966], [7.554, 6.251, 9.693], [6.85, 6.189, 6.565], [1.73, 8.767, 9.35], [0.929, 5.877, 7.789], [10.278, 2.436, 5.762], [1.658, 9.867, 12.06], [7.044, 1.832, 7.117], [3.171, 5.478, 17.048], [3.251, 3.137, 22.578], [5.686, 2.377, 16.86], [2.002, 6.629, 24.164], [6.106, 4.884, 24.588], [9.602, 8.388, 21.004], [0.793, 10.225, 20.272], [0.856, 4.88, 24.591], [2.003, 3.131, 24.164], [10.298, 1.392, 21.022], [8.501, 3.131, 22.579], [5.67, 6.31, 18.386], [8.998, 6.319, 16.189], [9.914, 8.379, 23.06], [7.253, 3.132, 24.165], [9.334, 2.439, 16.388], [10.363, 3.212, 19.897], [0.858, 8.38, 24.585], [4.665, 8.383, 23.06], [5.78, 10.133, 22.775], [4.47, 8.913, 18.39], [5.95, 9.742, 17.107], [5.463, 3.204, 18.858], [0.858, 1.382, 24.587], [8.5, 6.634, 22.578], [7.296, 4.417, 16.965], [0.307, 1.672, 18.516], [5.457, 6.591, 20.294], [3.299, 4.885, 24.536], [3.429, 3.131, 20.226], [0.528, 6.628, 22.775], [2.639, 3.027, 18.298], [1.793, 8.594, 20.881], [8.404, 6.443, 18.63], [4.383, 10.238, 20.03], [0.277, 6.75, 19.542], [0.531, 3.132, 22.774], [3.249, 10.131, 22.577], [9.843, 10.301, 16.43], [9.915, 4.88, 23.061], [4.604, 4.726, 20.933], [5.319, 7.706, 16.28], [7.048, 6.716, 17.017], [3.377, 6.69, 19.412], [8.55, 1.385, 24.536], [2.002, 10.13, 24.162], [7.93, 9.636, 20.555], [8.332, 2.681, 19.634], [4.85, 1.671, 20.953], [9.916, 1.382, 23.061], [6.107, 1.382, 24.59], [7.251, 6.632, 24.163], [6.661, 3.298, 20.409], [3.3, 8.382, 24.535], [1.886, 6.658, 20.67], [3.299, 1.383, 24.53], [6.338, 10.366, 19.724], [8.547, 4.883, 24.533], [4.665, 4.883, 23.061], [2.514, 0.98, 20.064], [8.55, 8.382, 24.536], [8.499, 10.133, 22.579], [2.284, 1.0, 17.81], [5.779, 3.132, 22.776], [3.25, 6.632, 22.578], [6.108, 8.384, 24.587], [5.157, 0.597, 15.751], [0.526, 10.131, 22.775], [4.709, 8.419, 20.99], [4.667, 1.382, 23.059], [7.253, 10.132, 24.166], [5.779, 6.634, 22.773], [7.204, 0.943, 17.494], [9.705, 4.887, 20.981], [9.109, 4.43, 16.585], [1.728, 4.204, 20.452], [3.787, 7.258, 17.456], [7.137, 9.698, 15.216], [4.338, 0.854, 18.074], [7.537, 8.544, 17.534], [2.315, 7.954, 16.716], [8.866, 6.528, 20.363], [7.211, 7.794, 20.491], [8.802, 4.145, 14.568], [7.104, 5.235, 20.592], [1.94, 1.814, 16.049], [2.524, 3.798, 16.503], [0.98, 4.257, 15.559], [0.16, 2.299, 14.154], [9.156, 0.978, 17.578], [6.597, 0.631, 14.288], [6.83, 2.276, 15.122], [5.392, 0.093, 12.828], [1.422, 9.786, 18.409], [7.994, 6.49, 13.581], [4.236, 3.353, 15.895], [10.383, 8.048, 17.367], [10.141, 4.277, 18.144]]}, "run_times": ["melt and quench of 2 cells with the learned potential PET-MAD, 64 runs (170 atoms): 3,037 to 6,193 s each on 4 vCPUs (AMD EPYC, Intel Xeon).", "r²SCAN relaxation, 128 runs (170 atoms): 350 to 2,711 s each on 16 vCPUs (AMD EPYC, Intel Xeon).", "HSE06 single point, 4 runs (170 atoms): 1,071 to 3,193 s each on 16 vCPUs (AMD EPYC, Intel Xeon)."]}